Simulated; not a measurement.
{"formula": "Sr3Au2Zn3", "space_group": "Cmcm", "property": "Mössbauer parameters", "of": {"nucleus": "197Au"}, "method": {"name": "r²SCAN", "program": "dft", "known_error": "Those of linear gold(I) were 11 to 38% too small, and those of square-planar gold(III) up to 1.9 mm/s off, most of all where the measured one is near zero."}, "notes": ["Spin–orbit coupling is left out, which can move the gradients at and beside Au. In our tests it moved some heavy elements' by next to nothing, and Bi's in Bi₂Se₃ by over half.", "The line was fitted to shifts from −1.47 to +2.45 mm/s, so one outside that range may be further off."], "values": {"sites": {"Au": {"isomer_shift_mm_per_s": null, "quadrupole_splitting_mm_per_s": 2.52, "Vzz_1e21_V_per_m2": 23.7, "asymmetry": 0.1, "Vzz_axis": "at 89° to its shortest bond (to Zn)"}}}, "structure": {"cell": {"a": 4.462, "b": 11.554, "c": 16.575}, "sites": [["Sr", "4c", 0, 0.081, 0.25], ["Sr", "8f", 0, 0.3644, 0.0914], ["Au", "8f", 0, 0.3405, 0.6165], ["Zn", "4c", 0, 0.789, 0.25], ["Zn", "8f", 0, 0.0797, 0.0532]], "relaxed_in": "r²SCAN", "starting_structure": "a calculated one from the Alexandria database"}, "ground_state": {"method": "r²SCAN", "program": "dft", "energy_above_hull_meV_per_atom": 22, "magnetic_order": "none"}, "notes_on_the_results": {"notes": ["The parameters are for atoms at rest. Velocities are for the γ ray of 77.3 keV. The splitting has the sign of eQVzz, for the ground level's tabulated quadrupole moment Q of +547 mb (Stone, IAEA, INDC(NDS)-0833, 2021).", "At Au the isomer shift comes out as +5.89 mm/s.", "By Löwdin's projections in the DFT code, Au's d orbitals hold 9.72 electrons, and dxy + dx²−y² − (dxz + dyz)/2 − dz² is −0.01, with z along the axis of Vzz. These counts move charge from anions to cations, so they compare only between sites with like neighbours, and to about 0.03 electron. A positive imbalance makes Vzz more positive, but uneven p orbitals, which aren't counted, often outweigh it.", "The isomer shift is against a source in Pt, from the density at the nucleus by a straight line that is fitted to the measured shifts of 12 sites. It misses those by nearly a fifth of their range, so the shift isn't given as a value."]}, "run_times": {"this_property": ["r²SCAN single point with electric field gradients (16 atoms, 480 k-points): 3.1 min on 4 vCPUs (Intel Xeon).", "r²SCAN single point with electric field gradients on a coarser k-mesh as a check (16 atoms, 288 k-points): 98 s on 4 vCPUs (Intel Xeon).", "r²SCAN single point (16 atoms, 288 k-points): 29 s on 16 vCPUs (AMD EPYC).", "Together these used 27 vCPU-minutes."]}}